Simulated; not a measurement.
{"formula": "SiC", "space_group": "P6_3mc", "property": "point defect", "of": {"defect": "B on C's site", "site": ["C", "2b", "1/3", "2/3", 0.0418]}, "method": {"name": "r²SCAN supercell at one k-point, searched from several starting structures in PBEsol, corrected for its size, and set against HSE06's band edges, with the energies of the states that are stable or nearly so from a larger supercell of 228 atoms", "program": "VASP 6.6.1, with our DFT code for the band edges and the permittivity, and pydefect 0.10.1 for the correction", "known_error": "Twenty-four acceptors' levels were 0.26 eV from measured ones on average, and mostly too deep; formation energies were 0.5 eV off for Schottky and Frenkel pairs, nearly all in halides, and a like calculation of neutral oxygen vacancies was 0.8 eV off; those tests had no larger supercell, with which 21 acceptors' error fell from 0.22 to 0.16 eV."}, "notes": ["Only the nearest neighbours are listed, so longer bonds may be left out. An element's sites are numbered in the order in which the structure lists them. HSE06 often makes so wide a gap too narrow, by a few tenths of an eV or, in the widest, by over 2 eV, so levels may lie further from one edge or both than is given, and one just inside the true gap may be missed. The edges' error also passes into the formation energies of charged states, and of those with a shallow or localised carrier.", "The remaining notes are on the crystal's structure and ground state.", "The gap in r²SCAN is typically 20 to 30% too narrow, by our tests."], "caution": "The crystal's structure or ground state is in some doubt; see the notes after the results.", "values": {"host_band_gap_eV": 2.92, "stable_charges": null, "transition_levels": [{"charges": "+1/0", "above_valence_band_eV": null, "below_conduction_band_eV": null}, {"charges": "0/-1", "above_valence_band_eV": null, "below_conduction_band_eV": null}], "formation_energy_with_fermi_level_at_valence_band_top_eV": {"+1": null, "0": null, "-1": 2.94}, "formation_energy_with_fermi_level_in_mid_gap_eV": 1.48, "growth_for_these_energies": {"favours_the_defect": "most", "chemical_potentials_from_elements_at_0_K_eV": {"B": -0.06, "C": -0.6}, "in_equilibrium_with": ["elemental Si", "solid SiB₃ from the Materials Project"]}, "unpaired_electrons": {"+1": 0, "0": 1, "-1": 0}}, "structure": {"cell": {"a": 3.078, "c": 15.106}, "sites": [["Si", "2a", 0, 0, 0], ["Si", "2b", "1/3", "2/3", 0.1668], ["Si", "2b", "1/3", "2/3", 0.8333], ["C", "2a", 0, 0, 0.3746], ["C", "2b", "1/3", "2/3", 0.0418], ["C", "2b", "1/3", "2/3", 0.7083]], "relaxed_in": "r²SCAN", "starting_structure": "a measured one from the Crystallography Open Database"}, "ground_state": {"method": "r²SCAN", "program": "our DFT code", "energy_above_hull_meV_per_atom": 0, "magnetic_order": "none"}, "notes_on_the_results": {"notes": ["Charges from +1 to −1 were calculated, in a supercell of 108 atoms whose images lie 9.2 Å apart. There, at one mean-value k-point, away from Γ, VASP relaxed 27 defect structures with PBEsol, and then, with r²SCAN, the best at each charge that the defect held. A relaxation stops, often at its first step in the second functional, once it is predicted to gain under 4 meV more in the first or 8 meV in the second, and that gain is counted. One that runs out of steps may have up to 50 meV left. The size correction (after Kumagai and Oba) uses a static permittivity of 9.8 to 10.2 by axis. Each of three sites of C had its own search through the charges. The numbers here are for the site C2, on which the defect costs least in r²SCAN, to within 0.05 eV, at a charge of 0.", "Aligned by the mean electrostatic potential, HSE06's valence-band top lies 0.49 eV below r²SCAN's, and its conduction-band bottom 0.03 eV above r²SCAN's, whose gap is 2.40 eV with the supercell's settings. Unless it is said below, a deep level stays put while those edges move, so its depth changes by that edge's shift.", "With r²SCAN, VASP also relaxed the states that are stable or nearly so in a larger supercell, of 228 atoms whose images lie 13.4 Å apart, and corrected them likewise. That changed their energies by +0.11 eV at 0, +0.20 eV at 0 with the hole trapped and −0.06 eV at −1. The results include those changes, while the structures, the relaxation that follows a capture and the energy of any state that wasn't run there are the first cell's. Counting from the valence-band top, the first cell alone gave (+1/0) at 0.37 eV; (0/−1) at 1.07 eV. Not all of that is settled. A still larger cell might move (0/−1) by up to as much again, either way.", "Not every state passed its checks in the larger supercell: at a charge of +1, a carrier that was held in the first cell didn't stay localised there. So that cell gives no settled energy at a charge of +1. Any figure for that charge is only rough, and takes its change from the nearest states that passed, as +0.11 eV at +1. That leaves the list of stable charges and the level (+1/0) unsettled.", "At a charge of −1, it has 4 Si at 1.91 Å, where C had 4 Si at 1.89 Å. At a charge of 0, with one unpaired electron, it has 4 Si at 1.92 to 1.98 Å, where C had 4 Si at 1.89 Å. At a charge of +1, it has 4 Si at 1.93 to 2.06 Å, where C had 4 Si at 1.89 Å.", "The following capture's numbers are only for information, and aren't settled, since the energy of one of its two charges isn't. At a charge of 0 the defect can capture an electron from the conduction-band bottom, which frees 2.02 eV. The energy that the atoms then give to phonons is too sensitive to the small forces that were left on the initial structure, so it isn't given, and nor is what follows from it. Any error in HSE06's gap passes into these energies.", "The levels on the other sites are only for information, and are from r²SCAN's energies in the first supercell, counted from HSE06's valence-band top. On C3 it costs 0.07 eV more in mid-gap, and has (+1/0) at 0.37 eV; (0/−1) at 1.08 eV. On C1 it costs 0.09 eV more in mid-gap, and has (+1/0) at 0.38 eV; (0/−1) at 1.11 eV.", "This method gives each carrier all of its band edge's move from r²SCAN to HSE06, or none of it, though a carrier may really take a part. Carriers that several atoms near the defect share, or that spread widely only in the larger supercell, are given none, which may leave the calculated state too low at a charge of +1 and 0. So the energy at a charge of +1 or 0 turns on that, and isn't settled. That leaves the list of stable charges and the levels (+1/0) and (0/−1) unsettled.", "These numbers aren't settled, and are only for information. The charges that came out stable are +1, 0 and −1. With the Fermi level at the valence-band top, the formation energy came out at 1.67 eV at a charge of +1 and 2.04 eV at 0. Counted from the valence-band top, the runs put the level (+1/0) at 0.37 eV and the level (0/−1) at 0.90 eV.", "The remaining notes are on the crystal's structure and ground state.", "One structure of this formula that might lie lower, SiC (a second form in space group R3m, with 98 atoms in its primitive cell), went uncalculated, so the energy above the hull may be too low."]}, "run_times": {"this_property": ["Our DFT code, r²SCAN single point (12 atoms, 128 k-points): 3 s on 4 vCPUs (AMD EPYC).", "Our DFT code, HSE06 single point (12 atoms, 128 k-points): 12 s on 16 vCPUs (AMD EPYC).", "Our DFT code, r²SCAN single point with band energies (12 atoms, 200 k-points, bands at 4 k-points): 6 s on 4 vCPUs (AMD EPYC).", "Our DFT code, r²SCAN DFPT Γ-point phonons, permittivity and Born charges with their ground state (12 atoms, 128 k-points, 128-point k-mesh for the density and further k-points of its own for the field's response): 23 s on 16 vCPUs (AMD EPYC).", "pydefect, finite-size charge corrections, 47 runs: 1 to 9 s each on 4 vCPUs (AMD EPYC), summing to 3.0 min.", "Its runs, timed or not, include those on the perfect crystal, and any on an element, but not those behind its hull of competing phases."]}}